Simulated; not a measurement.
{"series": "Ions by the loss of L from FeL (L neutral), in the gas", "what_changes": "the ligand L", "about": "These values are gathered from the members' own records, and the series may have further members that aren't given here. A pair of members is compared in the methods that have both. The methods disagree on it if two put it in opposite orders, each by more than any stated margin, and it's otherwise too close to tell if one is within that margin. Signs are counted likewise. A percentage is null where the mean size is within the margin. Agreement between methods doesn't show that they're right.", "quantities": [{"quantity": "the threshold at 0 K of dissociative ionisation, in eV", "methods_and_checks": ["A threshold is the least energy that an electron has to bring for the parts at rest, with no barrier or resonance calculated, and a negative one means that the step gives out energy. Single points in PySCF, in a triple-zeta basis with diffuse functions (quadruple zeta for CCSD(T)), on ωB97X-D3(BJ) structures, with a shared spin–orbit shift and, unless the value is vertical, zero-point energy. A member may never have been made. Each ion has the lowest form that any start reached. Other isomers weren't searched for, and may lie lower. The check that follows covers only the members that are marked as within it. On 16 measured thresholds of dissociative ionisation (of halomethanes, three hydrides and three carbonyls), ωB97M-V is off by a mean of 0.25 eV (2.1%), which passes the limit of 3% that was set beforehand, as do its trends."], "members": [{"member": "e⁻ + Fe(C6H6) → Fe⁺ + C6H6 + 2 e⁻ (L = C6H6, benzene)", "note": "The methods disagree on the spin of Fe⁺: the quartet is lower in ωB97M-V, by up to 0.13 eV. The relaxed Fe⁺ is taken as the sextet in every method. CCSD(T) is unsure, since its triples move it by 1.10 eV for this value. Its own record has more doubts.", "ωB97M-V": 8.36, "PBE0-D3(BJ)": 8.13, "r²SCAN-D4": 8.95, "B2GP-PLYP-D3(BJ)": 7.98, "CCSD(T)": 8.69}, {"member": "e⁻ + Fe(cod) → Fe⁺ + cod + 2 e⁻ (L = cod, 1,5-cyclooctadiene)", "note": "The methods disagree on the spin of Fe⁺: the quartet is lower in ωB97M-V, by up to 0.13 eV. The relaxed Fe⁺ is taken as the sextet in every method. In ωB97M-V, Fe(cod) is a mixture of spins (⟨S²⟩ is 2.52, against 2.00 for a pure triplet), and no energy is corrected for that.", "ωB97M-V": 8.72, "PBE0-D3(BJ)": 8.74, "r²SCAN-D4": 9.64, "B2GP-PLYP-D3(BJ)": 8.23}, {"member": "e⁻ + Fe(C4H6) → Fe⁺ + 1,3-C4H6 + 2 e⁻ (L = C4H6, butadiene)", "note": "The methods disagree on the spin of Fe⁺: the quartet is lower in ωB97M-V, by up to 0.13 eV. The relaxed Fe⁺ is taken as the sextet in every method.", "ωB97M-V": 8.81, "PBE0-D3(BJ)": 8.84, "r²SCAN-D4": 9.33, "B2GP-PLYP-D3(BJ)": 8.43, "CCSD(T)": 8.8}, {"member": "e⁻ + Fe(dmbd) → Fe⁺ + dmbd + 2 e⁻ (L = dmbd, 2,3-dimethylbutadiene)", "note": "The methods disagree on the spin of Fe⁺: the quartet is lower in ωB97M-V, by up to 0.13 eV. The relaxed Fe⁺ is taken as the sextet in every method.", "ωB97M-V": 8.73, "PBE0-D3(BJ)": 8.76, "r²SCAN-D4": 9.29, "B2GP-PLYP-D3(BJ)": 8.37, "CCSD(T)": 8.78}, {"member": "e⁻ + Fe(CO) → Fe⁺ + CO + 2 e⁻ (L = CO, carbonyl)", "note": "The methods disagree on the spin of Fe(CO): in CCSD(T) the triplet, at the anion's structure, is 0.06 eV below the relaxed quintet that is given, in electronic energy. The methods disagree on the spin of Fe(CO): the triplet is lower in ωB97M-V, by up to 0.18 eV. The relaxed Fe(CO) is taken as the quintet in every method. The methods disagree on the spin of Fe⁺: the quartet is lower in ωB97M-V, by up to 0.13 eV. The relaxed Fe⁺ is taken as the sextet in every method. Its own record has more doubts.", "ωB97M-V": 7.97, "PBE0-D3(BJ)": 8.22, "r²SCAN-D4": 8.9, "B2GP-PLYP-D3(BJ)": 8.11, "CCSD(T)": 7.96}, {"member": "e⁻ + Fe(NO) → Fe⁺ + NO + 2 e⁻ (L = NO, nitrosyl)", "note": "The methods disagree on the spin of Fe(NO): the doublet is lower in ωB97M-V, by up to 0.10 eV. The relaxed Fe(NO) is taken as the quartet in every method. The methods disagree on the spin of Fe⁺: the quartet is lower in ωB97M-V, by up to 0.13 eV. The relaxed Fe⁺ is taken as the sextet in every method. Its own record has more doubts.", "ωB97M-V": 8.86, "PBE0-D3(BJ)": 9.02, "r²SCAN-D4": 9.67, "B2GP-PLYP-D3(BJ)": 8.43, "CCSD(T)": 8.72}, {"member": "e⁻ + Fe(PF3) → Fe⁺ + PF3 + 2 e⁻ (L = PF3, trifluorophosphine)", "note": "The methods disagree on the form of Fe(PF3): another is lower in ωB97M-V, by up to 0.23 eV. The methods disagree on the spin of Fe(PF3): the triplet is lower in ωB97M-V, by up to 0.07 eV. The relaxed Fe(PF3) is taken as the quintet in every method. Its own record has more doubts.", "ωB97M-V": 7.84, "PBE0-D3(BJ)": 7.94, "r²SCAN-D4": 8.53, "B2GP-PLYP-D3(BJ)": 7.89, "CCSD(T)": 7.72}], "agreement": {"margin": 0.05, "all methods": {"on_each_member's_sign": {"agree": 7, "disagree": 0}, "on_each_pair's_order": {"agree": 13, "disagree": 5, "too_close_to_tell": 3}}, "PBE0-D3(BJ) against ωB97M-V": {"on_each_member's_sign": {"agree": 7, "disagree": 0}, "on_each_pair's_order": {"agree": 18, "disagree": 1, "too_close_to_tell": 2}, "mean_difference": 0.0514, "mean_absolute_difference_as_percent_of_the_mean_size": 1.4, "mean_absolute_difference_in_changes_between_members_as_percent_of_their_mean_size": 35.0}, "r²SCAN-D4 against ωB97M-V": {"on_each_member's_sign": {"agree": 7, "disagree": 0}, "on_each_pair's_order": {"agree": 15, "disagree": 1, "too_close_to_tell": 5}, "mean_difference": 0.717, "mean_absolute_difference_as_percent_of_the_mean_size": 8.5, "mean_absolute_difference_in_changes_between_members_as_percent_of_their_mean_size": 42.5}, "B2GP-PLYP-D3(BJ) against ωB97M-V": {"on_each_member's_sign": {"agree": 7, "disagree": 0}, "on_each_pair's_order": {"agree": 18, "disagree": 1, "too_close_to_tell": 2}, "mean_difference": -0.264, "mean_absolute_difference_as_percent_of_the_mean_size": 3.8, "mean_absolute_difference_in_changes_between_members_as_percent_of_their_mean_size": 56.2}, "CCSD(T) against ωB97M-V": {"on_each_member's_sign": {"agree": 6, "disagree": 0}, "on_each_pair's_order": {"agree": 11, "disagree": 1, "too_close_to_tell": 3}, "mean_difference": 0.0167, "mean_absolute_difference_as_percent_of_the_mean_size": 1.3, "mean_absolute_difference_in_changes_between_members_as_percent_of_their_mean_size": 35.8}}}, {"quantity": "the threshold at 0 K of dissociative attachment, with the electron on what remains, in eV", "methods_and_checks": ["A threshold is the least energy that an electron has to bring for the parts at rest, with no barrier or resonance calculated, and a negative one means that the step gives out energy. Single points in PySCF, in a triple-zeta basis with diffuse functions (quadruple zeta for CCSD(T)), on ωB97X-D3(BJ) structures, with a shared spin–orbit shift and, unless the value is vertical, zero-point energy. A member may never have been made. Each ion has the lowest form that any start reached. Other isomers weren't searched for, and may lie lower. Thresholds of attachment aren't checked against measurements."], "members": [{"member": "e⁻ + Fe(C6H6) → Fe⁻ + C6H6 (L = C6H6, benzene)", "note": "ωB97M-V is 0.71 eV from CCSD(T) for this value, so the main value is unsure. In ωB97M-V, Fe(C6H6) is a mixture of spins (⟨S²⟩ is 2.20, against 2.00 for a pure triplet), and no energy is corrected for that.", "ωB97M-V": 0.18, "PBE0-D3(BJ)": 0.24, "r²SCAN-D4": 0.75, "B2GP-PLYP-D3(BJ)": 0.11, "CCSD(T)": 0.89}, {"member": "e⁻ + Fe(cod) → Fe⁻ + cod (L = cod, 1,5-cyclooctadiene)", "note": "In ωB97M-V, Fe(cod) is a mixture of spins (⟨S²⟩ is 2.52, against 2.00 for a pure triplet), and no energy is corrected for that.", "ωB97M-V": 0.54, "PBE0-D3(BJ)": 0.85, "r²SCAN-D4": 1.44, "B2GP-PLYP-D3(BJ)": 0.37}, {"member": "e⁻ + Fe(C4H6) → Fe⁻ + 1,3-C4H6 (L = C4H6, butadiene)", "note": "ωB97M-V is 0.36 eV from CCSD(T) for this value, so the main value is unsure.", "ωB97M-V": 0.64, "PBE0-D3(BJ)": 0.95, "r²SCAN-D4": 1.13, "B2GP-PLYP-D3(BJ)": 0.57, "CCSD(T)": 1.0}, {"member": "e⁻ + Fe(dmbd) → Fe⁻ + dmbd (L = dmbd, 2,3-dimethylbutadiene)", "note": "ωB97M-V is 0.43 eV from CCSD(T) for this value, so the main value is unsure.", "ωB97M-V": 0.55, "PBE0-D3(BJ)": 0.87, "r²SCAN-D4": 1.08, "B2GP-PLYP-D3(BJ)": 0.51, "CCSD(T)": 0.98}, {"member": "e⁻ + Fe(CO) → Fe⁻ + CO (L = CO, carbonyl)", "note": "The methods disagree on the spin of Fe(CO): in CCSD(T) the triplet, at the anion's structure, is 0.06 eV below the relaxed quintet that is given, in electronic energy. The methods disagree on the spin of Fe(CO): the triplet is lower in ωB97M-V, by up to 0.18 eV. The relaxed Fe(CO) is taken as the quintet in every method. ωB97M-V is 0.36 eV from CCSD(T) for this value, so the main value is unsure.", "ωB97M-V": -0.21, "PBE0-D3(BJ)": 0.32, "r²SCAN-D4": 0.7, "B2GP-PLYP-D3(BJ)": 0.25, "CCSD(T)": 0.15}, {"member": "e⁻ + Fe(NO) → Fe⁻ + NO (L = NO, nitrosyl)", "note": "The methods disagree on the spin of Fe(NO): the doublet is lower in ωB97M-V, by up to 0.10 eV. The relaxed Fe(NO) is taken as the quartet in every method. In ωB97M-V, Fe(NO) is a mixture of spins (⟨S²⟩ is 5.19, against 3.75 for a pure quartet), and no energy is corrected for that.", "ωB97M-V": 0.68, "PBE0-D3(BJ)": 1.12, "r²SCAN-D4": 1.46, "B2GP-PLYP-D3(BJ)": 0.56, "CCSD(T)": 0.91}, {"member": "e⁻ + Fe(PF3) → Fe⁻ + PF3 (L = PF3, trifluorophosphine)", "note": "The methods disagree on the form of Fe(PF3): another is lower in ωB97M-V, by up to 0.23 eV. The methods disagree on the spin of Fe(PF3): the triplet is lower in ωB97M-V, by up to 0.07 eV. The relaxed Fe(PF3) is taken as the quintet in every method.", "PBE0-D3(BJ)": 0.04, "r²SCAN-D4": 0.33, "B2GP-PLYP-D3(BJ)": 0.03, "CCSD(T)": -0.08}]}, {"quantity": "the threshold at 0 K of dissociative attachment, with the electron on what is lost, in eV", "methods_and_checks": ["A threshold is the least energy that an electron has to bring for the parts at rest, with no barrier or resonance calculated, and a negative one means that the step gives out energy. Single points in PySCF, in a triple-zeta basis with diffuse functions (quadruple zeta for CCSD(T)), on ωB97X-D3(BJ) structures, with a shared spin–orbit shift and, unless the value is vertical, zero-point energy. A member may never have been made. Each ion has the lowest form that any start reached. Other isomers weren't searched for, and may lie lower. Thresholds of attachment aren't checked against measurements."], "members": [{"member": "e⁻ + Fe(NO) → Fe + NO⁻ (L = NO, nitrosyl)", "note": "The methods disagree on the spin of Fe(NO): the doublet is lower in ωB97M-V, by up to 0.10 eV. The relaxed Fe(NO) is taken as the quartet in every method. In ωB97M-V, Fe(NO) is a mixture of spins (⟨S²⟩ is 5.19, against 3.75 for a pure quartet), and no energy is corrected for that.", "ωB97M-V": 0.69, "PBE0-D3(BJ)": 1.16, "r²SCAN-D4": 1.63, "B2GP-PLYP-D3(BJ)": 0.57, "CCSD(T)": 0.83}, {"member": "e⁻ + Fe(PF3) → Fe + PF3⁻ (L = PF3, trifluorophosphine)", "note": "The methods disagree on the form of Fe(PF3): another is lower in ωB97M-V, by up to 0.23 eV. The methods disagree on the spin of Fe(PF3): the triplet is lower in ωB97M-V, by up to 0.07 eV. The relaxed Fe(PF3) is taken as the quintet in every method.", "PBE0-D3(BJ)": 0.48, "r²SCAN-D4": 0.96, "B2GP-PLYP-D3(BJ)": 0.43, "CCSD(T)": 0.29}]}]}